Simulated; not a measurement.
{"formula": "YSc2S2", "space_group": "R-3m", "property": "orbital make-up of the electronic states", "method": {"name": "r²SCAN, with Löwdin's projections of the states", "program": "our DFT code", "known_error": "In our tests on 61 crystals, our DFT code and VASP agreed within 0.05 eV on a centre and 1 point on a share nine times in ten, but another choice of orbitals often changes a share by 10 to 60% of itself, and typically moves a centre by 0.1 eV, or by 0.3 for an early metal's d and 0.7 for a metal's p."}, "notes": ["Our DFT code projects the states on free atoms' orbitals, made orthogonal by Löwdin's method, and our own script averages over energy, so counts and shares are approximate.", "A shell's centre is the mean energy of the middle 80% of its filled states, over all its element's atoms, and its marks are the means around their 10% and 90% points. Its count includes its share of the bonds, so a formally empty shell has one too.", "Energies are from the Fermi level, and states are counted down to −17 eV. A shell may have gaps between its marks, so its centre is a mean and needn't be a level. Weight in a distant band can pull a mark far out, and the centre too.", "Densities of states are of both spins, and are converged to about 5%, except beside narrow peaks and in dips. Those at the Fermi level are averaged over about 0.1 eV, so beside a steep edge they take in its tail.", "The rest of the states lies in shells that aren't named, such as most elements' outer s, or in no orbital, as between the atoms. Most metals' empty p shells aren't projected on, so their neighbours' counts and shares take in part of that weight.", "The d shells of Y and Sc are wide enough to take in part of the neighbours' states, so their weight in the filled states and at the Fermi level can be too high."], "caution": "The crystal's structure or ground state is in some doubt; see the notes after the results.", "structure": {"cell": {"a": 3.683, "c": 26.965}, "sites": [["Y", "3a", 0, 0, 0], ["Sc", "6c", 0, 0, 0.2145], ["S", "6c", 0, 0, 0.3967]], "relaxed_in": "r²SCAN", "starting_structure": "a calculated one from the Alexandria database"}, "values": {"filled_shells": {"Y 4d": {"electrons_per_atom": 2.3, "centre_eV": null, "lower_mark_eV": null, "upper_mark_eV": -0.4}, "Sc 3d": {"electrons_per_atom": 1.9, "centre_eV": -1.78, "lower_mark_eV": -6.6, "upper_mark_eV": -0.2}, "S 3p": {"electrons_per_atom": 4.7, "centre_eV": -5.4, "lower_mark_eV": -6.5, "upper_mark_eV": -4.4}}, "states_at_the_fermi_level_per_eV_per_atom": 0.78, "mean_states_per_eV_per_atom_in_ranges_from_the_fermi_level": {"−1.5 to 0 eV": 0.54, "−0.3 to 0 eV": 0.53, "0 to 0.3 eV": 0.71, "0 to 1.5 eV": 0.72}, "shares_at_the_fermi_level_percent": {"Sc 3d": 71, "Y 4d": 11, "S 3p": 4, "the rest": 14}, "states_at_the_fermi_level_per_eV_per_atom_of_its_element": {"Y 4d": 0.44, "Sc 3d": 1.4, "S 3p": 0.075}}, "ground_state": {"method": "r²SCAN", "program": "our DFT code", "energy_above_hull_meV_per_atom": 38, "magnetic_order": "ferromagnetic", "kind_of_order_is_decided_in_this_method": false}, "notes_on_the_results": {"notes": ["Part of Y 4d lies far down, among the s bands, which pull its lower mark down to −12.0 eV, and can pull its centre too, which comes out at −4.22 eV, so neither is given as a value.", "Within 1.5 eV of the Fermi level the density of states, per eV and atom and averaged over about 0.1 eV, is highest (1.14) at the upper end of that range. Within 1.5 eV of the Fermi level it is lowest (0.34) at −1.20 eV.", "The remaining notes are on the crystal's structure and ground state.", "The magnetic order is undecided, since the lowest states are too close to rank with confidence. DFT often gives a metal weak moments that the real one lacks, so this one's may not be real."]}, "run_times": {"this_property": ["Our DFT code, r²SCAN single point with density of states, 2 runs (5 atoms, 21×21×21 k-mesh for the density of states, spin-polarised): 43 s (11×11×11 k-mesh) and 85 s (17×17×17 k-mesh) on 16 vCPUs (AMD EPYC)."]}}